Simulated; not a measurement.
{"formula": "Sr2Bi2O5", "space_group": "Pnma", "property": "the band gap in LAK, TASK, mTASK or HLE17, semilocal stand-ins for a hybrid", "method": {"name": "a meta-GGA made for gaps, starting from the crystal as relaxed in r²SCAN", "program": "VASP 6.6.1", "settings": {"functional": "TASK"}, "run_in": "TASK", "in_general": "Each meta-GGA is self-consistent on the ground state's structure and magnetic order, without spin–orbit coupling. Against measured gaps, our mean signed errors for s–p semiconductors and for insulators over 4.5 eV were: TASK +0.1 and −0.5 eV, mTASK +0.4 and +0.5, LAK −0.2 and −2.4, HLE17 −0.3 and −1.7, and r²SCAN −0.6 and −2.5. All were low for oxides with empty d shells, and TASK averaged −0.7 in oxides and fluorides. VASP gives the levels, and our own scripts find the band edges. Any check in GPAW calls Libxc through a wrapper of our own for LAK and HLE17, and makes some of its PAW files afresh.", "caveats": ["With Tl, Pb or Bi, TASK's gaps lay 0.9 eV over the measured ones on average in our 15 tests, partly for want of spin–orbit coupling.", "It has also been described in Cmcm. This is the ordered structure in its subgroup Pnma."]}, "notes": ["With Tl, Pb or Bi, TASK's gaps lay 0.9 eV over the measured ones on average in our 15 tests, partly for want of spin–orbit coupling."], "structure": {"cell": {"a": 14.389, "b": 6.184, "c": 7.671}, "sites": [["Sr", "4c", 0.0533, 0.25, 0.1233], ["Sr", "4c", 0.0661, 0.25, 0.6267], ["Bi", "4c", 0.3089, 0.25, 0.3691], ["Bi", "4c", 0.3162, 0.25, 0.8837], ["O", "4c", 0.2582, 0.25, 0.6283], ["O", "8d", 0.0863, 0.5102, 0.3674], ["O", "8d", 0.0928, 0.511, 0.8821]], "relaxed_in": "r²SCAN", "starting_structure": "a calculated one from the Materials Project"}, "values": {"band_gap_in_TASK_in_eV": 3.46, "excess_of_the_least_direct_gap_over_the_band_gap_in_TASK_in_eV": 0.05}, "notes_on_the_results": {"notes": ["Band gap in TASK, by VASP, on the structure that r²SCAN gave: 3.46 eV, indirect, from Γ to a point near k = (0, 0.27, 0). At their nearest, the two edges' k-points lie 0.28 Å⁻¹ apart. The least direct gap is 3.50 eV, at a point near k = (0, 0.2, 0). Here k is in the reciprocal axes of the conventional cell.", "Band gap in r²SCAN itself, by our DFT code in the ground state: 2.67 eV, indirect, from Γ to a point near k = (0, 0.27, 0)."]}, "run_times": {"this_calculation": ["VASP, TASK ground state and band-edge search (36 atoms, 18 k-points): 42 min on 16 vCPUs (AMD EPYC)."]}}